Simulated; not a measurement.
{"formula": "BaCd(SeO4)2", "space_group": "R-3", "property": "refractive index and optical absorption", "method": {"name": "r²SCAN by independent particles, moved to HSE06's gap, without excitons, local fields, phonons or spin–orbit coupling", "program": "dft", "known_error": "In our tests on 54 crystals with direct gaps over 1.2 eV, it missed the refractive index measured below the gap by 3% on average, while Abbe numbers were about a quarter too high, and absorption near the edge was often only half the measured."}, "notes": ["The remaining notes are on the crystal's structure and ground state.", "The gap in r²SCAN is typically 20 to 30% too narrow, by our tests."], "structure": {"cell": {"a": 5.166, "c": 22.858}, "sites": [["Ba", "3a", 0, 0, 0], ["Cd", "3b", 0, 0, 0.5], ["Se", "6c", 0, 0, 0.2477], ["O", "6c", 0, 0, 0.3198], ["O", "18f", 0.0139, 0.3121, 0.7734]], "relaxed_in": "r²SCAN", "starting_structure": "a calculated one from the Alexandria database"}, "values": {"refractive_index_at_long_wavelengths": 1.77, "electronic_permittivity": 3.15, "refractive_index_at_589_nm": 1.8, "refractive_index_at_589_nm_by_polarisation": {"across c": 1.81, "along c": 1.77}, "birefringence_at_long_wavelengths": 0.03, "birefringence_at_589_nm": 0.032, "abbe_number": 50, "onset_of_direct_absorption_at_1_per_μm_eV": 5.81, "onset_above_band_gap_eV": 0.67, "onset_of_direct_absorption_at_10_per_μm_eV": 6.33, "direct_absorption_at_589_nm_per_μm": 0, "efficiency_of_an_ideal_solar_cell_0.5_μm_thick_by_direct_absorption_percent": 0.0}, "ground_state": {"method": "r²SCAN", "program": "dft", "energy_above_hull_meV_per_atom": 21, "magnetic_order": "none"}, "notes_on_the_results": {"notes": ["Every transition is moved up by 1.26 eV, which makes the least direct gap 5.29 eV, as in HSE06. The band gap in HSE06 is 5.14 eV, and without phonons nothing is absorbed between the two.", "The transition across r²SCAN's least direct gap, at Γ, is weak: its Kane energy 2|p|²/m is 0.07 eV, as a mean over polarisations (0.11 across c and 0.00 along c). That is summed over the 2 transitions within about 0.03 eV of the lowest. The first transition at that point whose mean Kane energy is 1 eV or more lies 0.50 eV higher.", "Direct absorption that is under 1 per μm, but can still matter in a thick piece, begins at the least direct gap of 5.29 eV.", "Some polarisation reaches 1 per μm at 5.79 eV, and at 5.97 eV all of them do, a spread of 0.19 eV. By axis, it is first reached at 5.97 eV across c and 5.79 eV along c.", "Up to 12 eV, the mean ε₂, smoothed by 0.1 eV, has peaks of 2.9 at 8.3 eV and 3.4 at 9.6 eV.", "The onsets share the error of HSE06's gap. In our tests on crystals other than halides to which it gave 4 to 6 eV, HSE06 missed 14 measured band gaps by 0.4 eV on average, nearly always too narrow, and 28 edges of absorption by as much, either way."]}, "run_times": {"this_property": ["HSE06 single point with band energies (12 atoms, 32 k-points, bands at 2 k-points): 14 s on 16 vCPUs (Intel Xeon).", "r²SCAN single point with independent-particle optics (12 atoms, 108 k-points, 98 bands, k·p interpolation between the k-points): 53 s on 4 vCPUs (Intel Xeon).", "r²SCAN single point with independent-particle optics (12 atoms, 108 k-points, 1 k-point for the optics, 27 empty bands): 21 s on 4 vCPUs (Intel Xeon).", "Together these used 8.7 vCPU-minutes."]}}